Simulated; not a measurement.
{"defect": "As in place of Ga (an antisite)", "place": "5.1 Å into the In₀.₅Ga₀.₅As from interface 1, the (001) interface of In₀.₅Ga₀.₅As under In₀.₅Al₀.₅As", "stack": "In₀.₅Al₀.₅As on In₀.₅Ga₀.₅As(001)", "series": ["As on the Ga site of In₀.₅Ga₀.₅As in a stack of In₀.₅Al₀.₅As on In₀.₅Ga₀.₅As(001), by its depth at interface 1, the (001) interface of In₀.₅Ga₀.₅As under In₀.₅Al₀.₅As"], "model": "The clean cell has 192 atoms and is 11.8 × 11.8 Å in the plane. It repeats 19 Å of In₀.₅Ga₀.₅As and 16 Å of In₀.₅Al₀.₅As, with no vacuum. The cell is a coherent (001) superlattice of 19 Å of In₀.₅Ga₀.₅As and 16 Å of In₀.₅Al₀.₅As, with InP's r²SCAN lattice constant in the plane (a = 5.907 Å). The In₀.₅Ga₀.₅As is stretched by 0.3%. The In₀.₅Al₀.₅As is stretched by 0.3%. An alloy is ordered, so that each site's four neighbours have their sublattice's mean composition, and its band edges differ somewhat from a random one's. It was built from the ideal lattices, and r²SCAN relaxed its atoms and its period.", "method": "Plane-wave PAW DFT in our DFT code, with waves that fade out about a cutoff of 510 eV and end at 561, the one k-point (¼, ¼, ¼) and 0.01 eV of Gaussian smearing. The meta-GGA r²SCAN and the screened hybrid HSE06 each relaxed all the atoms, at a fixed lattice. The learned potential PET-MAD, which knows no charge, relaxed 46 starts near this site and proposed 16 forms. Rough neutral single points, and then the relaxed states' orbitals, suggested which charges could be stable with the Fermi level between about -0.2 and 1.2 eV on HSE06's scale below. No charge past ±4 was tried, nor past ±2 in a cell that differs from the clean one only by an O atom or an added H. r²SCAN relaxed the likeliest forms, and some that were built by rule, with the charge +2, +1, 0, −1 or −2. In each charge that it held, it also relaxed any new form among the lowest two that another learned potential found from those forms and 32 or more distortions. That search had two rounds, whose starts and forms are counted together, repeats included. The second had more and other distortions, and handed up to twice as many forms to r²SCAN. HSE06 relaxed the lowest of them and further starts, with the charge +2, +1, 0, −1 or −2. Each charge's lowest state was then solved again, in every functional, with a free spin and a search for lower electronic states. A charge counts only if it stays at the defect. Its periodic images are removed by this study's own solution of Komsa and Pasquarello's model, with a Gaussian charge and a fitted dipole between layers of calculated permittivity, lined up at the far atoms. As a check, HSE06 relaxed each state again in a cell of twice the area, without that search. A layer's band edges are calculated apart, in the same functional on a k-mesh, and lined up by the potential at its inner atoms. They are the bulk material's, and lack a thin layer's confinement, though a monolayer's are those of the lone sheet. A crystal's have r²SCAN's shift from spin–orbit coupling, which nothing else has, and a glass's lie in the tails of its bands. No energy has vibrations or temperature.", "known_errors": "Against 10 measured levels of dangling bonds at Si and SiC under SiO₂, HSE06 was 0.58 eV off on average (28% of the gap). That failed our check, as it did no better between like cases than predicting no change. On Si its +1/0 levels were on average 0.31 eV too low (28%), and its 0/−1 levels 0.13 eV too high (12%). On SiC those of a C adatom over a second-layer C, which may not be the measured centre, were 2.01 eV too high (62%). Against 46 measured levels of main-group defects in bulk crystals, placed in the middle of such stacks' channels, HSE06 gave a value for 43, and was 0.13 eV off on average (7% of the gap). That missed our marks, but beat predicting no change between like cases. Against 24 measured levels of transition metals placed likewise, HSE06 was 0.18 eV off on average (13% of the gap). That passed our check. Against 7 measured valence offsets of heterojunctions, HSE06 was 0.12 eV off on average (23% of their size). That missed our marks, but beat predicting no change between like cases. HSE06's isotropic hyperfine couplings were a median of 22% from 9 measured ones. That missed our marks, but beat predicting no change between like cases. This stack's HSE06 barrier for holes from In₀.₅Ga₀.₅As into In₀.₅Al₀.₅As, as a mean over its interfaces, is 0.00 eV (1%) over the median of 2 laboratories' measurements. A 4×4 k-mesh moved r²SCAN's formation energies of seven defects by up to 0.03 eV (about 1%) in a stack on Si that is 12 Å wide, and a Si vacancy's by 0.18 eV (about 5%) in one of 11 Å. The search for forms had one round unless the method says two, and it can miss a lower one, above all in a glass. After one round, a harder search put some charge over 0.1 eV lower in r²SCAN in 18 of 70 random defects, by 0.55 eV on average (19% of those formation energies) and up to 1.3. After two, a third round did so in 8 of 50 others, by 0.47 eV on average (23% of those formation energies) and up to 1.0. A state with fewer than two unpaired electrons had our DFT code's light search for lower electronic states, and its standard one lowered none of 180 such states. In 139 defects, VASP's r²SCAN levels on the same structures differed by 0.02 eV on average (0.8% of the first layer's HSE06 gap).", "conventions": "Edges, levels and orbitals count from each functional's own valence edge of In₀.₅Ga₀.₅As, where that layer comes nearest to the defect. A formation energy has the Fermi level there, and exchanges atoms with grey As and α-Ga. A solid element has its r²SCAN structure, with rVV10 for As, a dense k-mesh, and no spin unless it's Cr, Mn, Fe, Co or Ni. A hybrid's energy for a metal is a doubtful zero, as the program often warned there of an unstable state, and its search lowered Co and Ni by 0.1 to 0.3 eV an atom. Atoms keep their numbers in the clean stack. The near atoms' places count from the defect's centre, with z across the layers. Each is at its periodic image nearest that, so a bond may cross the cell's edge. An IAO charge is an atom's charge in our DFT code's intrinsic atomic orbitals. A distortion includes any shift of whole layers against each other, which so small a cell can exaggerate.", "the_site_in_the_clean_stack_in_HSE06": {"atoms": [{"atom": "Ga78", "bonds_angstrom": ["As 2.488", "As 2.488", "As 2.488", "As 2.488"], "bond_angles_degrees": [107.2, 107.2, 107.3, 108.2, 113.5, 113.5], "iao_charge": 0.11}]}, "band_edges_eV": {"HSE06": {"In₀.₅Ga₀.₅As": {"valence": 0.0, "conduction": 0.51}, "In₀.₅Al₀.₅As": {"valence": -0.22, "conduction": 1.11}}, "HISS": {"In₀.₅Ga₀.₅As": {"valence": 0.0, "conduction": 0.83}, "In₀.₅Al₀.₅As": {"valence": -0.24, "conduction": 1.46}}, "TASK": {"In₀.₅Ga₀.₅As": {"valence": 0.0, "conduction": 0.82}, "In₀.₅Al₀.₅As": {"valence": -0.26, "conduction": 1.62}}, "r²SCAN": {"In₀.₅Ga₀.₅As": {"valence": 0.0, "conduction": 0.19}, "In₀.₅Al₀.₅As": {"valence": -0.22, "conduction": 0.85}}, "G₀W₀ from HSE06, in the bulk crystal, on HSE06's scale, with no like correction to the defect's levels": {"known_error": "G₀W₀'s edges aren't shown to be better than the hybrids'. It has no vertex terms or vibrations, its gap of Si is 1.41 eV, or 26% over the 1.12 measured at room temperature, and a start from r²SCAN made seven crystals' gaps 6 to 15% narrower.", "In₀.₅Ga₀.₅As": {"valence": -0.54, "conduction": 0.13}, "In₀.₅Al₀.₅As": {"valence": -0.81, "conduction": 0.78}}}, "lowest held charges as the Fermi level rises through the gap of In₀.₅Ga₀.₅As": {"HSE06": ["+2", "+1", "0"], "HISS": ["+2", "+1", "0"], "TASK": ["+2", "+1", "0"], "r²SCAN": ["+1"]}, "charge_transition_levels": [{"charges": "+2/+1", "eV": {"HSE06": 0.16, "HISS": 0.31, "TASK": 0.09, "r²SCAN": -0.08}, "against In₀.₅Ga₀.₅As": {"in the gap": ["HSE06", "HISS", "TASK"], "under the valence edge": ["r²SCAN"]}, "in_HSE06": {"both_charges_can_be_the_lowest": true, "mass_weighted_distortion_angstrom_root_u": 2.1, "from the edges of In₀.₅Ga₀.₅As, eV": {"over_valence": 0.16, "under_conduction": 0.36}, "from the edges of In₀.₅Al₀.₅As, eV": {"over_valence": 0.38, "under_conduction": 0.95}, "at the fixed atoms of charge +2": {"vertical_level_eV": 0.33, "relaxation_energy_eV": 0.18}, "at the fixed atoms of charge +1": {"vertical_level_eV": -0.01, "relaxation_energy_eV": 0.16}, "eV in a cell of twice the area": 0.17}}, {"charges": "+1/0", "eV": {"HSE06": 0.45, "HISS": 0.63, "TASK": 0.42, "r²SCAN": 0.22}, "against In₀.₅Ga₀.₅As": {"in the gap": ["HSE06", "HISS", "TASK"], "over the conduction edge": ["r²SCAN"]}, "in_HSE06": {"both_charges_can_be_the_lowest": true, "mass_weighted_distortion_angstrom_root_u": 2.0, "from the edges of In₀.₅Ga₀.₅As, eV": {"over_valence": 0.45, "under_conduction": 0.07}, "from the edges of In₀.₅Al₀.₅As, eV": {"over_valence": 0.67, "under_conduction": 0.66}, "at the fixed atoms of charge +1": {"vertical_level_eV": 0.58, "relaxation_energy_eV": 0.13}, "at the fixed atoms of charge 0": {"vertical_level_eV": 0.32, "relaxation_energy_eV": 0.13}, "eV in a cell of twice the area": 0.48}}], "U = E(q+1) + E(q−1) − 2E(q), in eV, by q": {"+1": {"HSE06": 0.29, "HISS": 0.32, "TASK": 0.33, "r²SCAN": 0.31}, "0": {"r²SCAN": 0.9}}, "charge_states": [{"charge": "+2", "formation_energy_eV": {"HSE06": 1.66, "HISS": 1.55, "r²SCAN": 2.02}, "in_HSE06": {"net_spin_moment_mu_B": 0, "atoms": [{"atom": "As193", "bonds_angstrom": {"As82": 2.488, "As86": 2.488, "As70": 2.488, "As66": 2.488}, "bond_angles_degrees": [107.7, 107.8, 107.8, 107.9, 112.9, 112.9], "iao_charge": 0.33}], "new_bonds_angstrom": {"As66–As193": 2.49, "As70–As193": 2.49, "As82–As193": 2.49, "As86–As193": 2.49}, "largest_move_of_a_host_atom_angstrom": {"within 5 Å": 0.08, "beyond": 0.04}, "localised_orbitals": [{"eV": 0.3, "spin": "both", "filling": 0.0, "share_on_the_near_atoms": 0.71, "largest_shares": {"As66": 0.12, "As70": 0.12, "As193": 0.11, "As82": 0.1}}], "included_correction_for_periodic_images_eV": 0.11, "near_atoms_angstrom": {"As193": [0.0, -0.01, 0.02], "As66": [-1.37, 1.46, -1.45], "As70": [1.37, -1.47, -1.45], "As86": [1.38, 1.46, 1.48], "As82": [-1.38, -1.47, 1.48], "Ga61": [0.07, 2.97, -2.96], "In58": [-2.98, -0.07, -2.94], "In60": [2.98, 0.06, -2.94], "Ga62": [-0.07, -2.98, -2.96], "Ga93": [-0.06, 2.97, 2.97], "In73": [-2.98, 2.97, 0.08], "Ga94": [0.06, -2.98, 2.97], "In75": [2.98, 2.97, -0.03], "In76": [2.98, -2.98, 0.08], "In74": [-2.98, -2.98, -0.03], "In90": [-2.98, 0.05, 3.0], "In92": [2.98, -0.06, 3.0]}}, "change of HSE06's formation energy in a cell of twice the area, eV": 0.0}, {"charge": "+1", "formation_energy_eV": {"HSE06": 1.81, "HISS": 1.86, "r²SCAN": 1.94}, "in_HSE06": {"net_spin_moment_mu_B": 1, "atoms": [{"atom": "As193", "bonds_angstrom": {"As82": 2.544, "As86": 2.545, "As66": 2.578, "As70": 2.578}, "bond_angles_degrees": [106.3, 107.1, 107.2, 108.9, 113.7, 113.8], "iao_charge": 0.25}], "new_bonds_angstrom": {"As66–As193": 2.58, "As70–As193": 2.58, "As82–As193": 2.54, "As86–As193": 2.54}, "largest_move_of_a_host_atom_angstrom": {"within 5 Å": 0.09, "beyond": 0.03}, "hirshfeld_spins": {"As66": 0.17, "As70": 0.17, "As82": 0.12, "As86": 0.12}, "hyperfine_couplings_MHz": [{"atom": "As193", "isotope": "As-75", "isotropic": 2610.7, "principal_values": [2599.9, 2613.8, 2618.4]}, {"atom": "As70", "isotope": "As-75", "isotropic": 240.6, "principal_values": [181.9, 183.8, 356.0]}, {"atom": "As66", "isotope": "As-75", "isotropic": 239.6, "principal_values": [180.9, 182.7, 355.2]}, {"atom": "As86", "isotope": "As-75", "isotropic": 113.7, "principal_values": [69.5, 71.5, 200.1]}], "localised_orbitals": [{"eV": 0.01, "spin": "up", "filling": 1.0, "share_on_the_near_atoms": 0.72, "largest_shares": {"As66": 0.14, "As70": 0.14, "As193": 0.11, "As82": 0.1}}, {"eV": 0.56, "spin": "down", "filling": 0.0, "share_on_the_near_atoms": 0.71, "largest_shares": {"As66": 0.13, "As70": 0.13, "As193": 0.1, "As82": 0.1}}], "included_correction_for_periodic_images_eV": 0.03, "near_atoms_angstrom": {"As193": [0.0, 0.0, 0.01], "As86": [1.38, 1.49, 1.53], "As82": [-1.39, -1.5, 1.53], "As70": [1.41, -1.55, -1.49], "As66": [-1.42, 1.55, -1.49], "In60": [2.97, 0.02, -2.94], "In58": [-2.97, -0.03, -2.94], "In75": [2.96, 2.96, 0.0], "In74": [-2.97, -2.97, 0.0], "Ga61": [0.02, 2.98, -2.96], "Ga62": [-0.03, -2.99, -2.96], "Ga93": [-0.04, 2.98, 2.98], "Ga94": [0.04, -2.98, 2.98], "In92": [2.97, -0.04, 3.0], "In76": [2.98, -2.99, 0.05], "In73": [-2.99, 2.98, 0.05], "In90": [-2.98, 0.04, 3.0]}}, "change of HSE06's formation energy in a cell of twice the area, eV": 0.02}, {"charge": "0", "formation_energy_eV": {"HSE06": 2.26, "HISS": 2.49, "r²SCAN": 2.16}, "in_HSE06": {"net_spin_moment_mu_B": 0, "atoms": [{"atom": "As193", "bonds_angstrom": {"As82": 2.585, "As86": 2.587, "As66": 2.64, "As70": 2.642}, "bond_angles_degrees": [104.9, 106.5, 106.6, 109.6, 114.6, 114.8], "iao_charge": 0.21}], "new_bonds_angstrom": {"As66–As193": 2.64, "As70–As193": 2.64, "As82–As193": 2.58, "As86–As193": 2.59}, "largest_move_of_a_host_atom_angstrom": {"within 5 Å": 0.16, "beyond": 0.06}, "localised_orbitals": [{"eV": 0.34, "spin": "both", "filling": 1.0, "share_on_the_near_atoms": 0.72, "largest_shares": {"As70": 0.14, "As66": 0.14, "As86": 0.1, "As193": 0.1}}], "included_correction_for_periodic_images_eV": 0.0, "near_atoms_angstrom": {"As193": [0.0, 0.0, 0.0], "As82": [-1.38, -1.52, 1.57], "As86": [1.38, 1.52, 1.58], "As66": [-1.44, 1.6, -1.52], "As70": [1.44, -1.61, -1.52], "In60": [2.96, -0.02, -2.93], "In58": [-2.96, 0.01, -2.93], "In75": [2.94, 2.95, 0.02], "In74": [-2.95, -2.95, 0.02], "In92": [2.97, -0.02, 2.99], "In90": [-2.97, 0.02, 2.99], "Ga61": [-0.01, 3.0, -2.97], "Ga62": [0.01, -3.01, -2.98], "In76": [2.99, -3.0, 0.03], "In73": [-2.99, 2.99, 0.03], "Ga94": [0.02, -3.0, 2.99], "Ga93": [-0.02, 3.0, 2.99]}}, "change of HSE06's formation energy in a cell of twice the area, eV": 0.05, "higher_forms_without_the_electronic_search": {"r²SCAN": [{"eV_higher": 0.39, "net_spin_moment_mu_B": 0, "new_bonds_angstrom": {"As66–As193": 2.46, "As70–As193": 2.51, "As86–As193": 2.49}}]}}], "HSE06's levels beyond that range, without the electronic search, eV": {"0/−1": 1.38, "0/−2": 1.42}, "agreement_of_the_functionals": {"formation_energies_of_one_sign": "3 of 3"}, "run_times": ["r²SCAN relaxation in our DFT code (192 atoms): 98 s on 16 vCPUs (AMD EPYC).", "search of the defect's forms with the learned potential PET-MAD, 2 runs (192 atoms): 76 to 95 s each on 16 vCPUs (AMD EPYC).", "r²SCAN single point with a search for lower states in our DFT code (192 atoms): 137 s on 32 vCPUs (AMD EPYC).", "r²SCAN rough single points on the proposed forms in our DFT code, 3 runs (192 atoms): 273 to 286 s each on 16 vCPUs (AMD EPYC 9755, Intel Xeon 6975P-C).", "r²SCAN relaxation in our DFT code, 30 runs (192 atoms): 13 to 37 s each on one H100.", "relaxations with a learned potential, and not DFT, 10 runs (192 atoms): 3 to 9 s each on one shared H100.", "r²SCAN single point with a search for lower states in our DFT code, 6 runs (192 atoms): 17 to 27 s each on one H100.", "HSE06 relaxation in our DFT code (192 atoms): 211 s on 32 vCPUs (AMD EPYC).", "HSE06 single point with a search for lower states in our DFT code (192 atoms): 59 s on one H200.", "HSE06 relaxation in our DFT code, 9 runs (192 to 384 atoms): 21 to 162 s each on one H100.", "HSE06 single point with a search for lower states in our DFT code, 7 runs (192 atoms): 65 to 77 s each on one H100.", "HISS single point with a search for lower states in our DFT code, 4 runs (192 atoms): 78 to 85 s each on one H100.", "TASK single point with a search for lower states in our DFT code, 3 runs (192 atoms): 18 to 27 s each on one H100.", "TASK single point with a search for lower states in our DFT code (192 atoms): 144 s on 32 vCPUs (AMD EPYC)."]}